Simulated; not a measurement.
{"formula": "Y5Sn3", "space_group": "P6_3/mcm", "property": "orbital make-up of the electronic states", "method": {"name": "r²SCAN, with Löwdin's projections of the states", "program": "our DFT code", "known_error": "In our tests on 61 crystals, our DFT code and VASP agreed within 0.05 eV on a centre and 1 point on a share nine times in ten, but another choice of orbitals often changes a share by 10 to 60% of itself, and typically moves a centre by 0.1 eV, or by 0.3 for an early metal's d and 0.7 for a metal's p."}, "notes": ["Our DFT code projects the states on free atoms' orbitals, made orthogonal by Löwdin's method, and our own script averages over energy, so counts and shares are approximate.", "A shell's centre is the mean energy of the middle 80% of its filled states, over all its element's atoms, and its marks are the means around their 10% and 90% points. Its count includes its share of the bonds, so a formally empty shell has one too.", "Energies are from the Fermi level, and states are counted down to −17 eV. A shell may have gaps between its marks, so its centre is a mean and needn't be a level. Weight in a distant band can pull a mark far out, and the centre too.", "Densities of states are of both spins, and are converged to about 5%, except beside narrow peaks and in dips. Those at the Fermi level are averaged over about 0.1 eV, so beside a steep edge they take in its tail.", "The rest of the states lies in shells that aren't named, such as most elements' outer s, or in no orbital, as between the atoms. Most metals' empty p shells aren't projected on, so their neighbours' counts and shares take in part of that weight.", "The d shell of Y is wide enough to take in part of the neighbours' states, so its weight in the filled states and at the Fermi level can be too high.", "These states are calculated without spin–orbit coupling, which would split Sn 5p."], "caution": "The crystal's structure or ground state is in some doubt; see the notes after the results.", "structure": {"cell": {"a": 8.956, "c": 6.595}, "sites": [["Y", "4d", "1/3", "2/3", 0], ["Y", "6g", 0.24, 0, 0.25], ["Sn", "6g", 0.6059, 0, 0.25]], "relaxed_in": "r²SCAN", "starting_structure": "a measured one from the Crystallography Open Database"}, "values": {"filled_shells": {"Y 4d": {"electrons_per_atom": 2.0, "centre_eV": -1.67, "lower_mark_eV": -5.5, "upper_mark_eV": -0.3}, "Sn 5s": {"electrons_per_atom": 1.3, "centre_eV": -7.5, "lower_mark_eV": -8.3, "upper_mark_eV": -5.8}, "Sn 5p": {"electrons_per_atom": 3.2, "centre_eV": -2.13, "lower_mark_eV": -3.6, "upper_mark_eV": -1.0}}, "states_at_the_fermi_level_per_eV_per_atom": 0.51, "mean_states_per_eV_per_atom_in_ranges_from_the_fermi_level": {"−1.5 to 0 eV": 0.69, "−0.3 to 0 eV": 0.46, "0 to 0.3 eV": 0.59, "0 to 1.5 eV": 0.82}, "shares_at_the_fermi_level_percent": {"Y 4d": 88, "Sn 5p": 5, "the rest": 6}, "states_at_the_fermi_level_per_eV_per_atom_of_its_element": {"Y 4d": 0.72, "Sn 5s": 0.006, "Sn 5p": 0.071}}, "ground_state": {"method": "r²SCAN", "program": "our DFT code", "energy_above_hull_meV_per_atom": 0, "magnetic_order": "ferromagnetic", "kind_of_order_is_decided_in_this_method": false}, "notes_on_the_results": {"notes": ["Within 1.5 eV of the Fermi level the density of states, per eV and atom and averaged over about 0.1 eV, is highest (1.37) at −1.05 eV. It stays above half of that from −1.33 to −0.88 eV. Within 1.5 eV of the Fermi level it is lowest (0.25) at −0.70 eV.", "The remaining notes are on the crystal's structure and ground state.", "The magnetic order is undecided, since the lowest states are too close to rank with confidence. DFT often gives a metal weak moments that the real one lacks, so this one's may not be real."]}, "run_times": {"this_property": ["Our DFT code, r²SCAN single point with density of states, 2 runs (16 atoms, 810-point k-mesh for the density of states, spin-polarised): 2.0 min (150 k-points) and 2.1 min (392 k-points) on 16 vCPUs (AMD EPYC)."]}}